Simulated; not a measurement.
{"formula": "CsIF6", "space_group": "R-3", "property": "relaxed structure and formation energy", "method": {"name": "r²SCAN", "program": "our DFT code", "known_error": "On oxides and halides in our tests, it missed measured formation enthalpies by 0.07 eV per atom and volumes by 1% on average. Its competing phases and elements may have used any of our builds. Put on one zero, their energies agreed within 0.13 meV per atom in nine of ten, but about one magnetic run in fifty ended in another state."}, "notes": ["The values with spin–orbit coupling rest on a further run, with no atom moved. All the others leave it out. In our tests on six compounds, our DFT code and VASP differed by 0.01 eV per atom on average in the coupling's effect on the formation energy.", "The hull is built from a list of measured and predicted phases of these elements, in the same method. Most of those were relaxed by a learned potential and then loosely by DFT, which in a few left the potential's cell as it was.", "The formation energy is relative to bcc Cs, solid I₂ and F₂ molecules.", "Our list of phases has no other structure of this formula, so none was compared.", "The gap of a halide in r²SCAN is typically 25 to 35% too narrow, by our tests.", "With spin–orbit coupling a gap in r²SCAN is usually too narrow, so it needn't be nearer the real one than the gap without."], "structure": {"cell": {"a": 7.993, "c": 8.201}, "sites": [["Cs", "3a", 0, 0, 0], ["I", "3b", 0, 0, 0.5], ["F", "18f", 0.0512, 0.2216, 0.645]], "relaxed_in": "r²SCAN", "before_relaxation": {"source": "a calculated one from the Alexandria database", "space_group": "R-3", "cell": {"a": 8.187, "c": 8.381}, "sites": [["Cs", "3a", 0, 0, 0], ["I", "3b", 0, 0, 0.5], ["F", "18f", 0.0666, 0.2224, 0.6427]]}}, "values": {"formation_energy_eV_per_atom": -2.043, "energy_above_hull_meV_per_atom": 13, "cohesive_energy_eV_per_atom": 2.94, "band_gap_eV": 4.41, "gap_is_direct": true, "least_direct_gap_eV": 4.41, "density_g_per_cm3": 4.1, "volume_Å3_per_atom": 18.9, "magnetic_order": "none", "formation_energy_with_spin_orbit_eV_per_atom": -2.03, "band_gap_with_spin_orbit_eV": 3.99, "least_direct_gap_with_spin_orbit_eV": 3.99, "dimensions_of_bonding": 3, "is_polar": false, "nearest_neighbours_Å": {"I–F": 2.0, "Cs–F": 3.12}, "neighbours": {"Cs": "12 F (6 at 3.12 and 6 at 3.32 Å) [CsF₁₂ cuboctahedron]", "I": "6 F at 2.00 Å [IF₆ octahedron]", "F": "1 I at 2.00 Å and 2 Cs at 3.12 and 3.32 Å"}, "lowest_mixture_of_other_formulas": [{"formula": "Cs2IF7", "space_group": "C2/c", "share_of_atoms": 0.5, "formation_energy_eV_per_atom": -2.253, "structure_is_from": "Alexandria"}, {"formula": "CsI3F16", "space_group": "P-43n", "share_of_atoms": 0.5, "formation_energy_eV_per_atom": -1.858, "structure_is_from": "the Materials Project"}], "energy_above_that_mixture_meV_per_atom": 13}, "notes_on_the_results": {"notes": ["DFT reaches this structure both by itself and after a learned potential has taken the relaxation's first steps. No distortion of lower symmetry was looked for, except any that an order of spins or orbitals brings, so the crystal may be unstable against one.", "The relaxed crystal is itself among the listed phases, one built by analogy with a form of CsBrF₆.", "No moments survive from a start with parallel spins.", "The band gap is direct, at the zone-boundary point k = (0.5, 0, 0.5). Here k is in the reciprocal axes of the conventional cell."]}, "run_times": {"relaxation_and_ground_state": ["The learned potential PET-MAD, first guess at the structure, which DFT may not use (8 atoms): 15 s on 4 vCPUs (AMD EPYC).", "Our DFT code, r²SCAN single point, 4 runs (8 atoms): from 6 s (81 k-points, spin-polarised) to 13 s (275 k-points) on 4 vCPUs (Intel Xeon), summing to 33 s.", "Our DFT code, r²SCAN relaxation, 2 runs (8 atoms): 7 s (54 k-points, 5 steps) and 9 s (81 k-points, 6 steps) on 4 vCPUs (Intel Xeon).", "Our DFT code, r²SCAN single point with band energies, 3 runs (8 atoms, 81 k-points): from 6 s (bands at 15 k-points) to 15 s (bands at 77 k-points) on 4 vCPUs (Intel Xeon), summing to 30 s.", "Our DFT code, r²SCAN+SOC single point with band energies (8 atoms, 54 k-points, bands at 9 k-points): 15 s on 4 vCPUs (Intel Xeon).", "Our DFT code, r²SCAN+SOC single point with band energies (8 atoms, 54 k-points, with a search for the band edges over many further k-points): 4 s on 16 vCPUs (AMD EPYC).", "Together these used 8.3 vCPU-minutes."]}}